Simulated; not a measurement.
{"formula": "Cs2HgSb4S8", "space_group": "P-1", "property": "Mössbauer parameters", "of": {"nucleus": "121Sb"}, "method": {"name": "r²SCAN+rVV10", "program": "dft", "known_error": "In our tests its isomer shifts missed 16 measured ones by 0.5 mm/s on average, and its quadrupole couplings missed 83 measured ones of various elements, three of them Sb's, by 10% in the median."}, "notes": ["The parameters are for atoms at rest. Velocities are for the γ ray of 37.13 keV. The coupling is eQVzz, for the ground level's tabulated quadrupole moment Q of −543 mb (Stone, IAEA, INDC(NDS)-0833, 2021). A site's number counts its element's sites in the structure's order.", "The isomer shift is against InSb, from the density at the nucleus by a straight line that is fitted to the measured shifts of 16 sites. In our tests that line put InSb itself at +0.47 mm/s, and not at zero. How well it ranks similar crystals hasn't been tested.", "Spin–orbit coupling is left out, which can move the gradients at and beside Hg and Sb. In our tests it moved some heavy elements' by next to nothing, and Bi's in Bi₂Se₃ by over half.", "The remaining notes are on the crystal's structure and ground state.", "The gap in r²SCAN+rVV10 is typically 20 to 30% too narrow, by our tests."], "values": {"sites": {"Sb1": {"isomer_shift_mm_per_s": -4.11, "quadrupole_coupling_mm_per_s": 11.44, "Vzz_1e21_V_per_m2": -26.1, "asymmetry": 0.14, "Vzz_axis": "at 45° to its shortest bond (to S)"}, "Sb2": {"isomer_shift_mm_per_s": -2.85, "quadrupole_coupling_mm_per_s": 12.43, "Vzz_1e21_V_per_m2": -28.4, "asymmetry": 0.24, "Vzz_axis": "at 46° to its shortest bond (to S)"}, "Sb3": {"isomer_shift_mm_per_s": -3.77, "quadrupole_coupling_mm_per_s": 11.74, "Vzz_1e21_V_per_m2": -26.8, "asymmetry": 0.28, "Vzz_axis": "at 53° to its shortest bond (to S)"}, "Sb4": {"isomer_shift_mm_per_s": -4.58, "quadrupole_coupling_mm_per_s": 10.46, "Vzz_1e21_V_per_m2": -23.9, "asymmetry": 0.31, "Vzz_axis": "at 54° to its shortest bond (to S)"}}, "mean_isomer_shift_mm_per_s": -3.83}, "structure": {"cell": {"a": 7.397, "b": 10.677, "c": 11.761, "alpha": 99.04, "beta": 92.97, "gamma": 92.27}, "sites": [["Cs", "2i", 0.2286, 0.3979, 0.379], ["Cs", "2i", 0.245, 0.9758, 0.6168], ["Hg", "2i", 0.3093, 0.3398, 0.7213], ["Sb", "2i", 0.0966, 0.3271, 0.9943], ["Sb", "2i", 0.2085, 0.7567, 0.2803], ["Sb", "2i", 0.2904, 0.0387, 0.109], ["Sb", "2i", 0.3946, 0.67, 0.9442], ["S", "2i", 0.0117, 0.2565, 0.5808], ["S", "2i", 0.0321, 0.1765, 0.1305], ["S", "2i", 0.1749, 0.5396, 0.8054], ["S", "2i", 0.2437, 0.9921, 0.307], ["S", "2i", 0.2923, 0.1846, 0.883], ["S", "2i", 0.3468, 0.4651, 0.1075], ["S", "2i", 0.4569, 0.7228, 0.4146], ["S", "2i", 0.4734, 0.8067, 0.7981]], "relaxed_in": "r²SCAN+rVV10", "starting_structure": "a measured one from the Crystallography Open Database"}, "ground_state": {"method": "r²SCAN+rVV10", "program": "dft", "energy_above_hull_meV_per_atom": 5, "magnetic_order": "none"}, "notes_on_the_results": {"notes": ["By Löwdin's projections, Sb1's valence shell holds 1.79 s and 2.50 p electrons, of which the p orbital along the axis of Vzz holds 1.01 electrons, and the two across it 0.75 each on average; Sb2's valence shell holds 1.73 s and 2.55 p electrons, of which the p orbital along the axis of Vzz holds 1.05 electrons, and the two across it 0.75 each on average; Sb3's valence shell holds 1.79 s and 2.47 p electrons, of which the p orbital along the axis of Vzz holds 1.01 electrons, and the two across it 0.73 each on average. These counts move charge from anions to cations, so they compare only between sites with like neighbours, and to about 0.03 electron. In our tests such counts followed large changes of a gradient, but not always those of about 10%. In a few test crystals an s electron was worth about −19 mm/s of shift, and a p electron +1."]}, "run_times": {"this_property": ["r²SCAN+rVV10 single point with electric field gradients (30 atoms, 48 k-points): 37 s on 16 vCPUs (AMD EPYC).", "r²SCAN+rVV10 single point (30 atoms, 48 k-points): 69 s on 16 vCPUs (AMD EPYC).", "Together these used 28 vCPU-minutes."]}}